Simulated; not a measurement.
{"formula": "NiPd2Au", "space_group": "R-3m", "property": "magnetic ground state among collinear orders", "method": {"name": "r²SCAN", "program": "dft", "known_error": "On metals of V to Ni other than oxides and halides in our tests, it told rightly whether a magnet has a net moment or is an antiferromagnet in 82 of 96, made strong magnets' net moments 14% too large on average, and gave moments to 13 of 22 that have no magnetic order. Its competing phases and elements may have used any of our builds. Put on one zero, their energies agreed within 0.13 meV per atom in nine of ten, but about one magnetic run in fifty ended in another state."}, "notes": ["The moments are spins alone, and a site's is that within a sphere whose radius is about 0.4 of its atom's shortest bond.", "The values with spin–orbit coupling rest on a further run, with no atom moved and the spins started along c. All the others leave it out.", "Moments that are too large can reverse the polarisation's sign, as they do in iron.", "In our tests r²SCAN made most magnetic metals' net moments too large, a few by over half. A weak moment can be several times too large, and even a large one may not be real."], "caution": "Some of these results are doubtful; see the notes after them.", "structure": {"cell": {"a": 2.784, "c": 26.47}, "sites": [["Ni", "3a", 0, 0, 0], ["Pd", "6c", 0, 0, 0.2576], ["Au", "3b", 0, 0, 0.5]], "relaxed_in": "r²SCAN", "starting_structure": "a calculated one from the Alexandria database"}, "values": {"magnetic_order": "ferromagnetic", "kind_of_order_is_decided_in_this_method": true, "net_moment_μB_per_formula_unit": 1.53, "magnetisation_T": 0.3, "site_moments_μB": {"Ni": 1.17, "Pd": 0.22}, "spin_polarisation_at_fermi_level_percent": -47, "with_spin_orbit": {"sizes_of_spin_moments_μB": {"Ni": 1.16, "Pd": 0.21}, "net_spin_moment_μB_per_formula_unit": 1.49}, "without_it_on_the_same_k_points": {"sizes_of_spin_moments_μB": {"Ni": 1.16, "Pd": 0.21}, "net_spin_moment_μB_per_formula_unit": 1.51}, "list_of_orders": [{"order": "parallel spins", "energy_meV_per_magnetic_atom": 0}, {"order": "spins opposed in none of the Ni–Ni pairs at 2.78 Å and all at 8.98 Å", "energy_meV_per_magnetic_atom": 7.8}, {"order": "spins opposed in 1/3 of the Ni–Ni pairs at 2.78 Å and 1/6 at 8.98 Å", "energy_meV_per_magnetic_atom": 55}, {"order": "spins opposed in 1/3 of the Ni–Ni pairs at 2.78 Å and 5/6 at 8.98 Å", "energy_meV_per_magnetic_atom": 62}]}, "ground_state": {"method": "r²SCAN", "program": "dft", "energy_above_hull_meV_per_atom": 41}, "notes_on_the_results": {"notes": ["By their coarse meshes of k-points, the list's energies can be several meV off.", "The polarisation is averaged over about 0.1 eV, and is negative since it favours the minority spin.", "This is the lowest state found from eight collinear starts. The list's distances and energies, per Ni, are from rougher runs with fewer k-points, on the structure relaxed from parallel spins. With the two compared states relaxed and with the full k-points, the best other state lies 7.8 meV per Ni higher. The list leaves out further states, from +75 up."]}}